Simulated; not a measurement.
{"formula": "Ba3CaRuO6", "space_group": "R-3c", "property": "infrared spectrum", "method": {"name": "r²SCAN, from the harmonic vibrations at Γ and the Born charges, with those charges from Berry phases, and with the electronic permittivity in HSE06", "program": "dft", "known_error": "In our tests of r²SCAN on 200 measured infrared and Raman lines of 41 crystals, half of the frequencies were within 1.6% and nine in ten within 7%, soft ones worst, but no intensity was compared with a measurement; none of those tests was on a magnet."}, "notes": ["In our tests HSE06's electronic permittivity was 5% below the measured one in MnO, and 7 to 25% below PBEsol+U's in four oxides.", "By symmetry, the optical modes are 4A1g + 10Eg, seen in Raman spectra alone; 6A2u + 11Eu, seen in infrared spectra alone; and 5A1u + 6A2g, seen in neither.", "Only a few kinds of bond are examined in naming a mode's motion, so it may also stretch others.", "The lines are at their harmonic, transverse frequencies, and a negative one is imaginary. Stability away from Γ wasn't calculated. Intensities are areas, averaged over directions and for a mole of the formula as it's written. A relative one has the largest as 100, and is null where symmetry forbids the line. Brackets give the direction of the field that is absorbed. Only the main shares of the kinetic energy are given.", "The remaining notes are on the crystal's structure and ground state.", "r²SCAN can choose the wrong magnetic order, or give one to a crystal that really has none."], "caution": "The crystal's structure or ground state is in some doubt; see the notes after the results.", "structure": {"cell": {"a": 10.308, "c": 11.613}, "sites": [["Ba", "18e", 0.361, 0, 0.25], ["Ca", "6a", 0, 0, 0.25], ["Ru", "6b", 0, 0, 0], ["O", "36f", 0.0198, 0.1686, 0.3956]], "relaxed_in": "r²SCAN", "starting_structure": "a guess, made by putting other elements into another crystal's structure, and relaxing or resizing it with learned potentials"}, "values": {"infrared_active_lines": 17, "strongest_line_cm-1": null, "as_calculated_for_the_unstable_structure": {"strongest_line_cm-1": 434, "its_intensity_km_per_mol": 2191, "total_intensity_km_per_mol": 8585, "highest_polar_longitudinal_frequency_cm-1": 589, "lines": [{"frequency_cm-1": -210, "symmetry": "Eg", "relative_intensity": null, "raman_active": true, "kinetic_energy": "O 94%", "motion": "stretches Ru–O antisymmetrically"}, {"frequency_cm-1": -55, "symmetry": "Eg", "relative_intensity": null, "raman_active": true, "kinetic_energy": "Ba 39%, O 31%, Ca 30%"}, {"frequency_cm-1": 87, "symmetry": "A2g", "relative_intensity": null, "raman_active": false, "kinetic_energy": "Ba 99%"}, {"frequency_cm-1": 88, "symmetry": "Eu (⊥ c)", "relative_intensity": 0, "raman_active": false, "kinetic_energy": "Ba 99%"}, {"frequency_cm-1": 88, "symmetry": "A1g", "relative_intensity": null, "raman_active": true, "kinetic_energy": "Ba 100%"}, {"frequency_cm-1": 89, "symmetry": "A2u (∥ c)", "relative_intensity": 0, "raman_active": false, "kinetic_energy": "Ba 91%"}, {"frequency_cm-1": 99, "symmetry": "Eg", "relative_intensity": null, "raman_active": true, "kinetic_energy": "Ba 98%"}, {"frequency_cm-1": 116, "symmetry": "Eg", "relative_intensity": null, "raman_active": true, "kinetic_energy": "Ba 82%"}, {"frequency_cm-1": 120, "symmetry": "A2u (∥ c)", "relative_intensity": 7, "raman_active": false, "kinetic_energy": "Ba 43%, Ru 28%"}, {"frequency_cm-1": 121, "symmetry": "Eu (⊥ c)", "relative_intensity": 2, "raman_active": false, "kinetic_energy": "Ba 77%, Ru 17%"}, {"frequency_cm-1": 122, "symmetry": "A1u", "relative_intensity": null, "raman_active": false, "kinetic_energy": "Ba 96%"}, {"frequency_cm-1": 130, "symmetry": "A2g", "relative_intensity": null, "raman_active": false, "kinetic_energy": "Ba 92%"}, {"frequency_cm-1": 134, "symmetry": "Eg", "relative_intensity": null, "raman_active": true, "kinetic_energy": "Ba 63%, Ca 19%, O 18%"}, {"frequency_cm-1": 155, "symmetry": "Eu (⊥ c)", "relative_intensity": 54, "raman_active": false, "kinetic_energy": "Ru 36%, O 32%, Ba 29%", "motion": "shifts RuO₆ groups"}, {"frequency_cm-1": 163, "symmetry": "Eu (⊥ c)", "relative_intensity": 9, "raman_active": false, "kinetic_energy": "Ru 38%, O 33%, Ba 27%", "motion": "shifts RuO₆ groups"}, {"frequency_cm-1": 173, "symmetry": "A2g", "relative_intensity": null, "raman_active": false, "kinetic_energy": "O 97%", "motion": "turns RuO₆ groups"}, {"frequency_cm-1": 189, "symmetry": "A1g", "relative_intensity": null, "raman_active": true, "kinetic_energy": "O 100%", "motion": "turns RuO₆ groups"}, {"frequency_cm-1": 194, "symmetry": "A1u", "relative_intensity": null, "raman_active": false, "kinetic_energy": "Ru 70%, O 26%", "motion": "shifts RuO₆ groups"}, {"frequency_cm-1": 223, "symmetry": "A2u (∥ c)", "relative_intensity": 0, "raman_active": false, "kinetic_energy": "O 98%", "motion": "bends RuO₆ groups"}, {"frequency_cm-1": 225, "symmetry": "Eu (⊥ c)", "relative_intensity": 0, "raman_active": false, "kinetic_energy": "Ca 79%, Ru 15%"}, {"frequency_cm-1": 245, "symmetry": "Eg", "relative_intensity": null, "raman_active": true, "kinetic_energy": "O 97%", "motion": "turns RuO₆ groups"}, {"frequency_cm-1": 251, "symmetry": "A1u", "relative_intensity": null, "raman_active": false, "kinetic_energy": "O 99%", "motion": "bends RuO₆ groups"}, {"frequency_cm-1": 263, "symmetry": "A2g", "relative_intensity": null, "raman_active": false, "kinetic_energy": "Ca 72%, O 23%"}, {"frequency_cm-1": 276, "symmetry": "Eg", "relative_intensity": null, "raman_active": true, "kinetic_energy": "O 89%", "motion": "turns RuO₆ groups"}, {"frequency_cm-1": 282, "symmetry": "A2u (∥ c)", "relative_intensity": 55, "raman_active": false, "kinetic_energy": "Ca 70%, O 21%"}, {"frequency_cm-1": 309, "symmetry": "Eu (⊥ c)", "relative_intensity": 15, "raman_active": false, "kinetic_energy": "O 77%, Ru 21%", "motion": "bends RuO₆ groups"}, {"frequency_cm-1": 312, "symmetry": "Eg", "relative_intensity": null, "raman_active": true, "kinetic_energy": "O 75%, Ca 21%", "motion": "bends RuO₆ groups"}, {"frequency_cm-1": 322, "symmetry": "Eu (⊥ c)", "relative_intensity": 12, "raman_active": false, "kinetic_energy": "O 84%, Ru 15%", "motion": "bends RuO₆ groups"}, {"frequency_cm-1": 344, "symmetry": "Eu (⊥ c)", "relative_intensity": 0, "raman_active": false, "kinetic_energy": "O 99%", "motion": "bends RuO₆ groups"}, {"frequency_cm-1": 381, "symmetry": "A2u (∥ c)", "relative_intensity": 75, "raman_active": false, "kinetic_energy": "O 63%, Ru 37%", "motion": "bends RuO₆ groups"}, {"frequency_cm-1": 382, "symmetry": "Eg", "relative_intensity": null, "raman_active": true, "kinetic_energy": "O 95%", "motion": "bends RuO₆ groups"}, {"frequency_cm-1": 387, "symmetry": "A2g", "relative_intensity": null, "raman_active": false, "kinetic_energy": "O 77%, Ca 23%", "motion": "bends RuO₆ groups"}, {"frequency_cm-1": 388, "symmetry": "Eu (⊥ c)", "relative_intensity": 3, "raman_active": false, "kinetic_energy": "O 94%", "motion": "bends RuO₆ groups"}, {"frequency_cm-1": 425, "symmetry": "Eg", "relative_intensity": null, "raman_active": true, "kinetic_energy": "O 90%"}, {"frequency_cm-1": 432, "symmetry": "A2u (∥ c)", "relative_intensity": 10, "raman_active": false, "kinetic_energy": "O 87%", "motion": "stretches Ru–O antisymmetrically"}, {"frequency_cm-1": 434, "symmetry": "Eu (⊥ c)", "relative_intensity": 100, "raman_active": false, "kinetic_energy": "O 74%, Ru 22%", "motion": "stretches Ru–O antisymmetrically"}, {"frequency_cm-1": 434, "symmetry": "A1g", "relative_intensity": null, "raman_active": true, "kinetic_energy": "O 100%", "motion": "bends RuO₆ groups"}, {"frequency_cm-1": 442, "symmetry": "A1u", "relative_intensity": null, "raman_active": false, "kinetic_energy": "O 74%, Ru 26%", "motion": "stretches Ru–O antisymmetrically"}, {"frequency_cm-1": 473, "symmetry": "A1u", "relative_intensity": null, "raman_active": false, "kinetic_energy": "O 100%", "motion": "bends RuO₆ groups"}, {"frequency_cm-1": 479, "symmetry": "Eu (⊥ c)", "relative_intensity": 49, "raman_active": false, "kinetic_energy": "O 83%, Ru 15%", "motion": "stretches Ru–O antisymmetrically"}, {"frequency_cm-1": 568, "symmetry": "A2g", "relative_intensity": null, "raman_active": false, "kinetic_energy": "O 99%", "motion": "stretches Ru–O symmetrically"}, {"frequency_cm-1": 577, "symmetry": "A1g", "relative_intensity": null, "raman_active": true, "kinetic_energy": "O 100%", "motion": "stretches Ru–O symmetrically"}]}}, "ground_state": {"method": "r²SCAN", "program": "dft", "energy_above_hull_meV_per_atom": 0, "magnetic_order": "antiferromagnetic"}, "notes_on_the_results": {"notes": ["No line or strength counts as a value, since the structure is unstable.", "The Born charges, as means over directions and each element's atoms, are 2.87 for Ba, 2.32 for Ca, 3.59 for Ru and −2.42 for O. A line's dipole needn't follow from the mean Born charges, since their principal values run from 2.28 to 3.45 for Ba, from 1.47 to 4.01 for Ca and from −3.60 to −1.81 for O.", "An imaginary frequency means that in r²SCAN the crystal would distort along that vibration. Moving the atoms along the vibration at 210i cm⁻¹ would lower the space group to C2/c, or further, depending on how its components are combined.", "The remaining notes are on the crystal's structure and ground state.", "Without a U, the gap in r²SCAN of a compound with moments on an open d shell can be several times too narrow.", "The ground state leaves out spin–orbit coupling, which is strong on Ru, and can change or remove the moments, and with them the order and any gap."]}, "run_times": {"this_property": ["r²SCAN finite-difference Γ-point phonons with their ground state (22 atoms, 112 k-points, spin-polarised): 15 min on 16 vCPUs (AMD EPYC).", "r²SCAN single point with Berry-phase polarisation, 13 runs (22 atoms, 6×6×6 k-mesh, spin-polarised): 20 s to 2.0 min each on 16 vCPUs, summing to 20 min.", "HSE06 single point (22 atoms, 3×3×3 k-mesh, spin-polarised): 49 s on 16 vCPUs (AMD EPYC).", "HSE06 DFPT permittivity and Born charges with their ground state (22 atoms, 3×3×3 k-mesh, further k-points of its own for the field's response, spin-polarised): 4.6 min on 32 vCPUs (AMD EPYC).", "Together these used 12 vCPU-hours."]}}